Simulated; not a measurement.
{"formula": "Ni14GaAs", "space_group": "P4/mmm", "property": "orbital make-up of the electronic states", "method": {"name": "r²SCAN, with Löwdin's projections of the states", "program": "our DFT code", "known_error": "In our tests on 61 crystals, our DFT code and VASP agreed within 0.05 eV on a centre and 1 point on a share nine times in ten, but another choice of orbitals often changes a share by 10 to 60% of itself, and typically moves a centre by 0.1 eV, or by 0.3 for an early metal's d and 0.7 for a metal's p."}, "notes": ["Our DFT code projects the states on free atoms' orbitals, made orthogonal by Löwdin's method, and our own script averages over energy, so counts and shares are approximate.", "A shell's centre is the mean energy of the middle 80% of its filled states, over all its element's atoms, and its marks are the means around their 10% and 90% points. Its count includes its share of the bonds, so a formally empty shell has one too.", "Energies are from the Fermi level, and states are counted down to −12 eV, or −17 for Ga 4s, Ga 4p, As 4s and As 4p. A shell may have gaps between its marks, so its centre is a mean and needn't be a level. Weight in a distant band can pull a mark far out, and the centre too.", "Densities of states are of both spins, and are converged to about 5%, except beside narrow peaks and in dips. Those at the Fermi level are averaged over about 0.1 eV, so beside a steep edge they take in its tail.", "The rest of the states lies in shells that aren't named, such as most elements' outer s, or in no orbital, as between the atoms. Most metals' empty p shells aren't projected on, so their neighbours' counts and shares take in part of that weight.", "The remaining notes are on the crystal's structure and ground state.", "r²SCAN can give a metal moments that are too large, or that the real one lacks, and can choose the wrong order."], "caution": "The crystal's structure or ground state is in some doubt; see the notes after the results.", "structure": {"cell": {"a": 4.978, "c": 7.002}, "sites": [["Ni", "1a", 0, 0, 0], ["Ni", "1c", 0.5, 0.5, 0], ["Ni", "2e", 0, 0.5, 0.5], ["Ni", "2f", 0, 0.5, 0], ["Ni", "8r", 0.2501, 0.2501, 0.2445], ["Ga", "1b", 0, 0, 0.5], ["As", "1d", 0.5, 0.5, 0.5]], "relaxed_in": "r²SCAN", "starting_structure": "a calculated one from the Alexandria database"}, "values": {"filled_shells": {"Ni 3d": {"electrons_per_atom": 8.8, "centre_eV": -2.27, "lower_mark_eV": -4.2, "upper_mark_eV": -0.8}, "Ga 4s": {"electrons_per_atom": 1.3, "centre_eV": -7.94, "lower_mark_eV": -9.5, "upper_mark_eV": -3.1}, "Ga 4p": {"electrons_per_atom": 2.6, "centre_eV": -4.5, "lower_mark_eV": -7.5, "upper_mark_eV": -1.7}, "As 4s": {"electrons_per_atom": 1.7, "centre_eV": -12.68, "lower_mark_eV": -13.7, "upper_mark_eV": -5.0}, "As 4p": {"electrons_per_atom": 3.7, "centre_eV": -5.77, "lower_mark_eV": -8.0, "upper_mark_eV": -2.4}}, "states_at_the_fermi_level_per_eV_per_atom": 1.18, "mean_states_per_eV_per_atom_in_ranges_from_the_fermi_level": {"−1.5 to 0 eV": 1.7, "−0.3 to 0 eV": 0.99, "0 to 0.3 eV": 1.22, "0 to 1.5 eV": 0.58}, "shares_at_the_fermi_level_percent": {"Ni 3d": 92, "As 4p": 1, "Ga 4p": 1, "the rest": 5}, "states_at_the_fermi_level_per_eV_per_atom_of_its_element": {"Ni 3d": 1.24, "Ga 4s": 0.077, "Ga 4p": 0.2, "As 4s": 0.065, "As 4p": 0.25}}, "ground_state": {"method": "r²SCAN", "program": "our DFT code", "energy_above_hull_meV_per_atom": 45, "magnetic_order": "ferromagnetic", "kind_of_order_is_decided_in_this_method": false}, "notes_on_the_results": {"notes": ["Within 1.5 eV of the Fermi level the density of states, per eV and atom and averaged over about 0.1 eV, is highest (2.74) at −1.15 eV. Within 1.5 eV of the Fermi level it is lowest (0.32) at +1.45 eV.", "The remaining notes are on the crystal's structure and ground state.", "The magnetic order is undecided, since the lowest states are too close to rank with confidence."]}, "run_times": {"this_property": ["Our DFT code, r²SCAN single point with density of states (16 atoms, 245 k-points, 1,690-point k-mesh for the density of states, spin-polarised): 94 s on 16 vCPUs (Intel Xeon)."]}}